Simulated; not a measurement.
{"formula": "Ca3Pt2Sn7", "space_group": "Cmmm", "property": "Mössbauer parameters", "of": {"nucleus": "119Sn"}, "method": {"name": "r²SCAN", "program": "dft", "known_error": "In our tests its isomer shifts missed 27 measured ones by 0.12 mm/s on average, and its splittings were typically a quarter off, and too large for tin(II)."}, "notes": ["The parameters are for atoms at rest. Velocities are for the γ ray of 23.87 keV. The splitting has the sign of eQVzz, for the excited level's tabulated quadrupole moment Q of −132 mb (Stone, IAEA, INDC(NDS)-0833, 2021). A site's number counts its element's sites in the structure's order.", "The isomer shift is against CaSnO₃ or SnO₂, from the density at the nucleus by a straight line that is fitted to the measured shifts of 27 sites. How well it ranks similar crystals hasn't been tested.", "Spin–orbit coupling is left out, which can move the gradients at and beside Pt and Sn. In our tests it moved some heavy elements' by next to nothing, and Bi's in Bi₂Se₃ by over half.", "Where the asymmetry is near 1, the signs and Vzz's axis say little.", "The remaining notes are on the crystal's structure and ground state.", "r²SCAN puts grey tin, the reference for Sn, about 0.1 eV per atom too far below white tin, the metal (against the real difference in Mehl et al., arXiv:2010.07168). So a metal's formation energy can be about 0.1 eV too high for each Sn atom, as our fit to measured intermetallics also finds, with a wide scatter. That changes its energy above the hull only where elemental Sn is a competing phase."], "values": {"sites": {"Sn1": {"isomer_shift_mm_per_s": 2.54, "quadrupole_splitting_mm_per_s": -0.87, "Vzz_1e21_V_per_m2": 10.4, "asymmetry": 0.06, "Vzz_axis": "along b"}, "Sn2": {"isomer_shift_mm_per_s": 1.94, "quadrupole_splitting_mm_per_s": -1.01, "Vzz_1e21_V_per_m2": 10.9, "asymmetry": 0.89, "Vzz_axis": "along a"}, "Sn3": {"isomer_shift_mm_per_s": 2.19, "quadrupole_splitting_mm_per_s": -1.44, "Vzz_1e21_V_per_m2": 17.2, "asymmetry": 0.17, "Vzz_axis": "along c"}, "Sn4": {"isomer_shift_mm_per_s": 2.18, "quadrupole_splitting_mm_per_s": -1.49, "Vzz_1e21_V_per_m2": 17.7, "asymmetry": 0.26, "Vzz_axis": "along a"}}, "mean_isomer_shift_mm_per_s": 2.16}, "structure": {"cell": {"a": 4.651, "b": 28.514, "c": 4.636}, "sites": [["Ca", "2a", 0, 0, 0], ["Ca", "4j", 0, 0.3209, 0.5], ["Pt", "4i", 0, 0.1314, 0], ["Sn", "2c", 0.5, 0, 0.5], ["Sn", "4i", 0, 0.2217, 0], ["Sn", "4i", 0, 0.4155, 0], ["Sn", "4j", 0, 0.0839, 0.5]], "relaxed_in": "r²SCAN", "starting_structure": "a calculated one from the Alexandria database"}, "ground_state": {"method": "r²SCAN", "program": "dft", "energy_above_hull_meV_per_atom": 76, "magnetic_order": "none"}, "notes_on_the_results": {"notes": ["By Löwdin's projections, Sn2's valence shell holds 1.42 s and 2.99 p electrons, of which the p orbital along the axis of Vzz holds 0.86 electrons, and the two across it 1.06 each on average; Sn3's valence shell holds 1.51 s and 2.71 p electrons, of which the p orbital along the axis of Vzz holds 0.78 electrons, and the two across it 0.97 each on average; Sn4's valence shell holds 1.50 s and 2.70 p electrons, of which the p orbital along the axis of Vzz holds 0.77 electrons, and the two across it 0.96 each on average. These counts move charge from anions to cations, so they compare only between sites with like neighbours, and to about 0.03 electron. In our tests such counts followed large changes of a gradient, but not always those of about 10%. In a few test crystals an s electron was worth about +3.6 mm/s of shift, and a p electron −0.4."]}, "run_times": {"this_property": ["r²SCAN single point with electric field gradients, 2 runs (12 atoms): 10 s (288 k-points) and 20 s (630 k-points) on 16 vCPUs (AMD EPYC).", "r²SCAN single point (12 atoms, 432 k-points): 15 s on 16 vCPUs (AMD EPYC).", "Together these used 12 vCPU-minutes."]}}